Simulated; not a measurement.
{"formula": "Sc2Ti4Sn3C3", "space_group": "C2/c", "property": "electric field gradients and quadrupole couplings", "method": {"name": "r²SCAN", "program": "dft", "known_error": "In our tests on 74 crystals, 83 quadrupole couplings of various elements lay typically 10% from the measured ones, and within 25% four times in five, though small ones can be far off."}, "notes": ["The gradients are for atoms at rest. Vzz is the tensor's principal value of largest size. A coupling is the size of eQVzz/h, for the isotope's tabulated quadrupole moment Q (Stone, IAEA, INDC(NDS)-0833, 2021). A site's number counts its element's sites in the structure's order.", "Spin–orbit coupling is left out, which can move the gradients at and beside Sn. In our tests it moved some heavy elements' by next to nothing, and Bi's in Bi₂Se₃ by over half."], "structure": {"cell": {"a": 9.694, "b": 5.597, "c": 14.407, "beta": 103.03}, "sites": [["Sc", "8f", 0.0507, 0.0808, 0.9114], ["Ti", "8f", 0.1096, 0.412, 0.0773], ["Ti", "8f", 0.2264, 0.4195, 0.4227], ["Sn", "4e", 0, 0.5608, 0.25], ["Sn", "8f", 0.1786, 0.0951, 0.2512], ["C", "4c", 0.25, 0.25, 0], ["C", "8f", 0.0873, 0.2619, 0.4999]], "relaxed_in": "r²SCAN", "starting_structure": "a calculated one from the Open Quantum Materials Database"}, "values": {"sites": {"Sc": {"Vzz_1e21_V_per_m2": 1.33, "asymmetry": 0.47, "Vzz_axis": "at 68° to its shortest bond (to C)", "isotope": "45Sc", "quadrupole_coupling_size_MHz": 7.1, "highest_NQR_line_MHz": 1.49}, "Ti1": {"Vzz_1e21_V_per_m2": 2.81, "asymmetry": 0.36, "isotope": "49Ti", "quadrupole_coupling_size_MHz": 16.8, "highest_NQR_line_MHz": 3.55}, "Ti2": {"Vzz_1e21_V_per_m2": 2.81, "asymmetry": 0.34, "isotope": "49Ti", "quadrupole_coupling_size_MHz": 16.8, "highest_NQR_line_MHz": 3.56}, "Sn1": {"Vzz_1e21_V_per_m2": -31.1, "asymmetry": 0.02}, "Sn2": {"Vzz_1e21_V_per_m2": -31.0, "asymmetry": 0.01}, "C1": {"Vzz_1e21_V_per_m2": 0.47, "asymmetry": 0.41}, "C2": {"Vzz_1e21_V_per_m2": 0.28, "asymmetry": 0.46}}}, "ground_state": {"method": "r²SCAN", "program": "dft", "energy_above_hull_meV_per_atom": 39, "magnetic_order": "none"}, "notes_on_the_results": {"notes": ["At Ti1, Ti2, Sn1, Sn2, C1 and C2, a coarser mesh of k-points may change the gradient by up to a quarter, or by 0.04 × 10²¹ V/m² where it is small."]}, "run_times": {"this_property": ["r²SCAN single point with electric field gradients, 2 runs (24 atoms): 33 s (243 k-points) and 79 s (576 k-points) on 16 vCPUs (Intel Xeon)."]}}